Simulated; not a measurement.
{"formula": "TiMoAl2", "space_group": "P4/mmm", "property": "relaxed structure and formation energy", "method": {"name": "r²SCAN", "program": "dft", "known_error": "On alloys and other crystals with few anions or none in our tests, it missed measured formation enthalpies by 0.05 eV per atom and volumes by 1.5% on average. Its competing phases and elements may have used any of our builds. Put on one zero, their energies agreed within 0.13 meV per atom in nine of ten, but about one magnetic run in fifty ended in another state."}, "notes": ["A learned potential took the relaxation's first steps, and DFT finished it. No distortion of lower symmetry was looked for, except any that an order of spins or orbitals brings, so the crystal may be unstable against one.", "The hull is built from a list of measured and predicted phases of these elements, in the same method. Most of those were relaxed by a learned potential and then loosely by DFT, which in a few left the potential's cell as it was.", "In our tests the cohesive energies of 22 transition metals missed by 0.4 eV per atom on average, and a compound carries its elements' errors in proportion.", "The states at the Fermi level are averaged over about 0.1 eV.", "The formation energy is relative to ω-Ti (lower in r²SCAN than its usual form), bcc Mo and fcc Al.", "Our list of phases has no other structure of this formula, so none was compared."], "caution": "Some of these results are doubtful; see the notes after them.", "values": {"formation_energy_eV_per_atom": -0.35, "energy_above_hull_meV_per_atom": 49, "cohesive_energy_eV_per_atom": 4.72, "band_gap_eV": 0.0, "states_at_fermi_level_per_eV_per_atom": 0.56, "unenhanced_sommerfeld_coefficient_mJ_per_K2_per_mol_of_atoms": 1.31, "density_g_per_cm3": 5.34, "volume_Å3_per_atom": 15.38, "magnetic_order": "none", "dimensions_of_bonding": 3, "is_polar": false, "nearest_neighbours_Å": {"Al–Al": 2.71, "Ti–Mo": 2.71}, "neighbours": {"Ti": "4 Mo at 2.71 Å and 8 Al at 2.84 Å [cuboctahedron]", "Mo": "4 Ti at 2.71 Å and 8 Al at 2.84 Å [cuboctahedron]", "Al": "4 Al at 2.71 Å, 4 Ti at 2.84 Å and 4 Mo at 2.84 Å [cuboctahedron]"}, "shortest_distances_of_other_pairs_Å": {"Ti–Ti": 3.84, "Mo–Mo": 3.84}, "lowest_mixture_of_other_formulas": [{"formula": "TiAl2", "space_group": "I4_1/amd", "share_of_atoms": 0.577, "formation_energy_eV_per_atom": -0.471, "structure_is_from": "the Materials Project"}, {"formula": "Mo3Al", "space_group": "Pm-3n", "share_of_atoms": 0.308, "formation_energy_eV_per_atom": -0.257, "structure_is_from": "the Materials Project"}, {"formula": "Ti3MoAl2", "space_group": "P-3m1", "share_of_atoms": 0.115, "formation_energy_eV_per_atom": -0.417, "structure_is_from": "our own calculations"}], "energy_above_that_mixture_meV_per_atom": 49}, "structure": {"cell": {"a": 3.835, "c": 4.184}, "sites": [["Ti", "1a", 0, 0, 0], ["Mo", "1c", 0.5, 0.5, 0], ["Al", "2e", 0, 0.5, 0.5]], "relaxed_in": "r²SCAN", "before_relaxation": {"source": "a calculated one from the Alexandria database", "space_group": "P4/mmm", "cell": {"a": 3.849, "c": 4.199}, "sites": [["Ti", "1a", 0, 0, 0], ["Mo", "1c", 0.5, 0.5, 0], ["Al", "2e", 0, 0.5, 0.5]]}}, "notes_on_the_results": {"notes": ["In a separate calculation of its elastic constants at 0 K, a strain lowered the structure's energy, so it came out mechanically unstable. These values are for it undistorted.", "No lower state came from starting with parallel or opposed spins. The first, coarse run had moments, which died in the relaxation."]}, "run_times": {"relaxation_and_ground_state": ["The learned potential PET-MAD, first guess at the structure, which DFT may not use (4 atoms): 13 s on 4 vCPUs (AMD EPYC).", "r²SCAN single point, 11 runs: from 5 s (4 atoms, 490 k-points, light settings) to 27 s (8 atoms, 250 k-points, spin-polarised, light settings) on 4 vCPUs (AMD EPYC), summing to 2.0 min.", "r²SCAN relaxation, 2 runs (4 atoms, 588 k-points, spin-polarised, 4 steps): 12 to 13 s each on 4 vCPUs (AMD EPYC).", "r²SCAN relaxation (4 atoms, 3,168 k-points, 4 steps): 8 s on 16 vCPUs (AMD EPYC).", "r²SCAN single point with band energies (4 atoms, 700 k-points, bands at 307 k-points): 8 s on 4 vCPUs (AMD EPYC).", "Together these used 13 vCPU-minutes."]}}